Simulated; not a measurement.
{"formula": "PbUO2(SeO3)2", "space_group": "Pmc2_1", "property": "point defect", "of": {"defect": "Tm on Pb's site", "site": ["Pb", "2a", 0, 0.0082, 0]}, "method": {"name": "r²SCAN supercell at one k-point, searched from several starting structures in PBEsol, corrected for its size, and set against HSE06's band edges, with the 4f electrons of Tm held in the core, as many as Tm³⁺ has", "program": "VASP 6.6.1, with our DFT code for the band edges and the permittivity, and pydefect 0.10.1 for the correction", "known_error": "This sort of defect wasn't checked systematically, but donors' levels deeper than 0.1 eV were 0.4 eV from measured ones on average, and anion vacancies' 0.6 eV; any level at which the 4f shell of Tm gains or loses an electron is missing, and so is any charge that needs one; formation energies were 0.5 eV off for Schottky and Frenkel pairs, nearly all in halides, and a like calculation of neutral oxygen vacancies was 0.8 eV off."}, "notes": ["Charges from +1 to −1 were calculated, in a supercell of 96 atoms whose images lie 11.8 Å apart. There, at one mean-value k-point, away from Γ, VASP relaxed eleven defect structures with PBEsol, and then, with r²SCAN, the best at each charge that the defect held. A relaxation stops, often at its first step in the second functional, once it is predicted to gain under 4 meV more in the first or 8 meV in the second, and that gain is counted. One that runs out of steps may have up to 50 meV left. The size correction (after Kumagai and Oba) uses a static permittivity of 8.1 to 18.6 by axis. Of two sites it is on the one that is lowest at a charge of +1, by 0.15 eV in PBEsol. Its other charges were started only there, and on another site its levels may differ.", "The band edges are HSE06's, by our DFT code, 3.5 eV apart. Aligned by the mean electrostatic potential, HSE06's valence-band top lies 0.44 eV below r²SCAN's, and its conduction-band bottom 0.94 eV above r²SCAN's, whose gap is 2.16 eV with the supercell's settings. These values leave out spin–orbit coupling, which narrows the ground state's gap by 0.19 eV. Unless it is said below, a deep level stays put while those edges move, so its depth changes by that edge's shift.", "Only the nearest neighbours are listed, so longer bonds may be left out.", "The remaining notes are on the crystal's structure and ground state.", "Where empty 5f levels set the gap, that in r²SCAN can be far narrower than a hybrid functional's, and we haven't tested it against measurement.", "With spin–orbit coupling a gap in r²SCAN is usually too narrow, so it needn't be nearer the real one than the gap without."], "caution": "Some of these results are doubtful; see the notes after them.", "values": {"stable_charges": null, "transition_levels": null, "formation_energy_with_fermi_level_at_valence_band_top_eV": null, "formation_energy_with_fermi_level_in_mid_gap_eV": null}, "structure": {"cell": {"a": 11.955, "b": 5.922, "c": 11.464}, "sites": [["Pb", "2a", 0, 0.0082, 0], ["Pb", "2b", 0.5, 0.4377, 0.2003], ["U", "4c", 0.2481, 0.5039, 0.4454], ["Se", "2a", 0, 0.3531, 0.2516], ["Se", "2b", 0.5, 0.1043, 0.9326], ["Se", "4c", 0.2677, 0.1391, 0.669], ["O", "2a", 0, 0.0893, 0.1995], ["O", "2b", 0.5, 0.1993, 0.7948], ["O", "4c", 0.1073, 0.3318, 0.3503], ["O", "4c", 0.1529, 0.3249, 0.0313], ["O", "4c", 0.1652, 0.1975, 0.5692], ["O", "4c", 0.2197, 0.2508, 0.7951], ["O", "4c", 0.3463, 0.3406, 0.3589], ["O", "4c", 0.3518, 0.3509, 0.6135], ["O", "4c", 0.3902, 0.245, 0.9969]], "relaxed_in": "r²SCAN", "starting_structure": "a measured one from the Crystallography Open Database"}, "ground_state": {"method": "r²SCAN", "program": "our DFT code", "energy_above_hull_meV_per_atom": 0, "magnetic_order": "none"}, "notes_on_the_results": {"notes": ["The defect's levels aren't settled, since at a charge of −1 a run didn't finish or didn't settle.", "The study goes on without counting those runs of the defect, so none of the numbers below is settled. That leaves no calculated state at a charge of −1, though one there may be stable. It may lie far lower, so any formation energy below may be far too high, and any charge beyond those that were calculated is a guess. As the Fermi level rises through the gap, the defect's charge goes from +1 to 0. (+1/0) lies 2.32 eV above the valence-band top and 1.23 eV below the conduction-band bottom. A missing state could only deepen the donor level.", "At a charge of +1, it has 7 O at 2.17 to 2.47 Å, where Pb had 5 O at 2.34 to 2.64 Å, and lies 0.3 Å off the site. At a charge of 0, with one unpaired electron and 89% of the atoms' spin on four U, it has 7 O at 2.18 to 2.47 Å, where Pb had 5 O at 2.34 to 2.64 Å.", "Formation energy, not settled: 0.31 eV with the Fermi level in mid-gap (−1.46 eV at the valence-band top and 0.86 eV at the conduction-band bottom), under the conditions of growth that favour the defect most, with chemical potentials, counted from the elements at 0 K, of −8.94 eV for Tm and −2.12 eV for Pb, in equilibrium with elemental Se, solid UO₂(SeO₃) from the Materials Project, solid U₃O₈ and solid Tm₂(SeO₃)₃ (structure by analogy). Where the energy is below zero, the defect would form until it had moved the Fermi level. The competing phases have Tm only as trivalent, so a real phase with another valence could raise the defect's least cost.", "At a charge of 0 the defect can capture a hole from the valence-band top, which frees 2.32 eV. Its luminescence isn't settled, since its levels aren't, so these numbers are only for information. The atoms then move, by 1.4 amu^½ Å in mass-weighted distance, and give 0.37 eV to phonons, so the emission peaks at 1.95 eV. Of that relaxation, 0.25 eV is the correction for the cell's size, mostly for the ions' polarisation beyond it. The motion and its forces are only those within the cell. By the forces that set off that motion, the phonons' mean energy is 82 meV, and so the Huang–Rhys factor is 4.5. That makes the band 0.41 eV wide at half its height in the cold, and 0.43 eV at 300 K. The two states' parabolas cross 2.5 eV up, which is the classical barrier to capture without light. Any error in HSE06's gap passes into these energies.", "At a charge of −1 at least one starting structure didn't settle, or rearranged the whole cell, and is left out. The 4f electrons of Tm are held in the core, so any band edge, level or trapping that they would bring is left out. Much of the conduction-band bottom lies on U, whose 5f levels r²SCAN misplaces, so the defect's levels are less sure than usual. At a charge of −1 the extra electrons spread widely from each of the search's usual starting structures that settled in PBEsol, whose conduction band lies too low. A DX centre isn't ruled out.", "The remaining notes are on the crystal's structure and ground state.", "The ground state's band edges weren't searched for again with spin–orbit coupling, so its gap with that may be too wide."]}, "run_times": {"this_property": ["Our DFT code, r²SCAN single point (48 atoms, 12 k-points): 48 s on 4 vCPUs (AMD EPYC).", "Our DFT code, HSE06 single point (48 atoms, 8 k-points): 4.3 min on 32 vCPUs (AMD EPYC).", "Our DFT code, r²SCAN single point with band energies (48 atoms, 45 k-points, bands at 4 k-points): 28 s on 16 vCPUs (AMD EPYC).", "Our DFT code, r²SCAN DFPT Γ-point phonons, permittivity and Born charges with their ground state (48 atoms, 24 k-points, 96-point k-mesh for the field's response in a reduced basis): 5.6 h on 16 vCPUs (AMD EPYC).", "pydefect, finite-size charge corrections, 11 runs: 2 to 3 s each on 4 vCPUs (AMD EPYC), summing to 30 s.", "Its runs, timed or not, include those on the perfect crystal, and any on an element, but not those behind its hull of competing phases."]}}